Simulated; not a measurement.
{"series": "A metal's adatom takes a ligand from the terrace and desorbs (the element that it takes: Cl; the atoms of that element that it already has: 3; its other ligands, which are O atoms: 1; the atoms of that element on the cell's terrace: 4)", "what_changes": "the metal and its face", "about": "These values are gathered from the members' own records, and the series may have further members that aren't given here. A pair of members is compared in the methods that have both. The methods disagree on it if two put it in opposite orders, each by more than any stated margin, and it's otherwise too close to tell if one is within that margin. Signs are counted likewise. A percentage is null where the mean size is within the margin. Agreement between methods doesn't show that they're right.", "quantities": [{"quantity": "the reaction energy of the ligand's uptake, to the lowest adsorbed product found, in eV", "methods_and_checks": ["Plane-wave PAW DFT on slabs in the DFT code, with no zero-point terms. A learned potential proposed the structures, r²SCAN+rVV10 converged them, and any other method is a single point on those. This sort of step hasn't been checked against measurements. In a related check of 14 measured bonds of H, O, Cl and I atoms to metals, r²SCAN+rVV10 overbound by a mean 12% (28% in the four with a halogen), where RPBE erred by 5%. RPBE has no dispersion term, so can put a state that dispersion binds, as it does a large adsorbed molecule, far too high. The methods' agreement is therefore also counted without it."], "members": [{"member": "Mo on Mo(110)", "note": "Its own record lists a doubt. It counts from a form of the surface 0.28 eV below the prepared one. One of its adsorbed product's ligands still sits in a hollow of the terrace.", "r²SCAN+rVV10": 0.83, "rev-vdW-DF2": 0.79, "RPBE": 0.71}, {"member": "W on W(110)", "note": "Its own record lists a doubt. It counts from a form of the surface 0.59 eV below the prepared one.", "r²SCAN+rVV10": 1.41, "rev-vdW-DF2": 1.3, "RPBE": 1.2}], "agreement": {"margin": 0.03, "all methods but RPBE": {"on_each_member's_sign": {"agree": 2, "disagree": 0}, "on_each_pair's_order": {"agree": 1, "disagree": 0}}, "all methods": {"on_each_member's_sign": {"agree": 2, "disagree": 0}, "on_each_pair's_order": {"agree": 1, "disagree": 0}}, "rev-vdW-DF2 against r²SCAN+rVV10": {"on_each_member's_sign": {"agree": 2, "disagree": 0}, "on_each_pair's_order": {"agree": 1, "disagree": 0}, "mean_difference": -0.075, "mean_absolute_difference_as_percent_of_the_mean_size": 6.7, "mean_absolute_difference_in_changes_between_members_as_percent_of_their_mean_size": 12.1}, "RPBE against r²SCAN+rVV10": {"on_each_member's_sign": {"agree": 2, "disagree": 0}, "on_each_pair's_order": {"agree": 1, "disagree": 0}, "mean_difference": -0.165, "mean_absolute_difference_as_percent_of_the_mean_size": 14.7, "mean_absolute_difference_in_changes_between_members_as_percent_of_their_mean_size": 15.5}}}, {"quantity": "the desorption energy of the lowest adsorbed product found, in eV", "methods_and_checks": ["Plane-wave PAW DFT on slabs in the DFT code, with no zero-point terms. A learned potential proposed the structures, r²SCAN+rVV10 converged them, and any other method is a single point on those. This sort of step hasn't been checked against measurements. In a related check of 14 measured bonds of H, O, Cl and I atoms to metals, r²SCAN+rVV10 overbound by a mean 12% (28% in the four with a halogen), where RPBE erred by 5%. RPBE has no dispersion term, so can put a state that dispersion binds, as it does a large adsorbed molecule, far too high. The methods' agreement is therefore also counted without it."], "members": [{"member": "Mo on Mo(110)", "note": "Its own record lists a doubt. One of its adsorbed product's ligands still sits in a hollow of the terrace.", "r²SCAN+rVV10": 6.8, "rev-vdW-DF2": 6.03, "RPBE": 3.69}, {"member": "W on W(110)", "note": "Its own record lists a doubt.", "r²SCAN+rVV10": 5.13, "rev-vdW-DF2": 4.6, "RPBE": 2.51}], "agreement": {"margin": 0.03, "all methods but RPBE": {"on_each_member's_sign": {"agree": 2, "disagree": 0}, "on_each_pair's_order": {"agree": 1, "disagree": 0}}, "all methods": {"on_each_member's_sign": {"agree": 2, "disagree": 0}, "on_each_pair's_order": {"agree": 1, "disagree": 0}}, "rev-vdW-DF2 against r²SCAN+rVV10": {"on_each_member's_sign": {"agree": 2, "disagree": 0}, "on_each_pair's_order": {"agree": 1, "disagree": 0}, "mean_difference": -0.65, "mean_absolute_difference_as_percent_of_the_mean_size": 10.9, "mean_absolute_difference_in_changes_between_members_as_percent_of_their_mean_size": 14.4}, "RPBE against r²SCAN+rVV10": {"on_each_member's_sign": {"agree": 2, "disagree": 0}, "on_each_pair's_order": {"agree": 1, "disagree": 0}, "mean_difference": -2.87, "mean_absolute_difference_as_percent_of_the_mean_size": 48.0, "mean_absolute_difference_in_changes_between_members_as_percent_of_their_mean_size": 29.3}}}, {"quantity": "the reaction energy, to the product in the gas, in eV", "methods_and_checks": ["Plane-wave PAW DFT on slabs in the DFT code, with no zero-point terms. A learned potential proposed the structures, r²SCAN+rVV10 converged them, and any other method is a single point on those. This sort of step hasn't been checked against measurements. In a related check of 14 measured bonds of H, O, Cl and I atoms to metals, r²SCAN+rVV10 overbound by a mean 12% (28% in the four with a halogen), where RPBE erred by 5%. RPBE has no dispersion term, so can put a state that dispersion binds, as it does a large adsorbed molecule, far too high. The methods' agreement is therefore also counted without it."], "members": [{"member": "Mo on Mo(110)", "note": "Its own record lists a doubt. It counts from a form of the surface 0.28 eV below the prepared one. One of its adsorbed product's ligands still sits in a hollow of the terrace.", "r²SCAN+rVV10": 7.63, "rev-vdW-DF2": 6.82, "RPBE": 4.39}, {"member": "W on W(110)", "note": "Its own record lists a doubt. It counts from a form of the surface 0.59 eV below the prepared one.", "r²SCAN+rVV10": 6.54, "rev-vdW-DF2": 5.9, "RPBE": 3.71}], "agreement": {"margin": 0.03, "all methods but RPBE": {"on_each_member's_sign": {"agree": 2, "disagree": 0}, "on_each_pair's_order": {"agree": 1, "disagree": 0}}, "all methods": {"on_each_member's_sign": {"agree": 2, "disagree": 0}, "on_each_pair's_order": {"agree": 1, "disagree": 0}}, "rev-vdW-DF2 against r²SCAN+rVV10": {"on_each_member's_sign": {"agree": 2, "disagree": 0}, "on_each_pair's_order": {"agree": 1, "disagree": 0}, "mean_difference": -0.725, "mean_absolute_difference_as_percent_of_the_mean_size": 10.2, "mean_absolute_difference_in_changes_between_members_as_percent_of_their_mean_size": 15.6}, "RPBE against r²SCAN+rVV10": {"on_each_member's_sign": {"agree": 2, "disagree": 0}, "on_each_pair's_order": {"agree": 1, "disagree": 0}, "mean_difference": -3.04, "mean_absolute_difference_as_percent_of_the_mean_size": 42.8, "mean_absolute_difference_in_changes_between_members_as_percent_of_their_mean_size": 37.6}}}]}